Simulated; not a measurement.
{"formula": "MgNbPd2", "space_group": "P4/mmm", "property": "relaxed structure and formation energy", "method": {"name": "r²SCAN", "program": "dft", "known_error": "On alloys and other crystals with few anions or none in our tests, it missed measured formation enthalpies by 0.05 eV per atom and volumes by 1.5% on average. Its competing phases and elements may have used any of our builds. Put on one zero, their energies agreed within 0.13 meV per atom in nine of ten, but about one magnetic run in fifty ended in another state."}, "notes": ["A learned potential took the relaxation's first steps, and DFT finished it. No distortion of lower symmetry was looked for, except any that an order of spins or orbitals brings, so the crystal may be unstable against one.", "The hull is built from a list of measured and predicted phases of these elements, in the same method. Most of those were relaxed by a learned potential and then loosely by DFT, which in a few left the potential's cell as it was.", "In our tests the cohesive energies of 22 transition metals missed by 0.4 eV per atom on average, and a compound carries its elements' errors in proportion.", "The states at the Fermi level are averaged over about 0.1 eV.", "The formation energy is relative to hcp Mg, bcc Nb and fcc Pd (ferromagnetic in r²SCAN, unlike the real metal; the moments lower that metal by about 10 meV per Pd atom).", "Our list of phases has no other structure of this formula, so none was compared."], "structure": {"cell": {"a": 2.894, "c": 7.557}, "sites": [["Mg", "1a", 0, 0, 0], ["Nb", "1b", 0, 0, 0.5], ["Pd", "2h", 0.5, 0.5, 0.2418]], "relaxed_in": "r²SCAN", "before_relaxation": {"source": "a calculated one from the Alexandria database", "space_group": "P4/mmm", "cell": {"a": 2.925, "c": 7.585}, "sites": [["Mg", "1a", 0, 0, 0], ["Nb", "1b", 0, 0, 0.5], ["Pd", "2h", 0.5, 0.5, 0.2425]]}}, "values": {"formation_energy_eV_per_atom": -0.489, "energy_above_hull_meV_per_atom": 40, "cohesive_energy_eV_per_atom": 4.57, "band_gap_eV": 0.0, "states_at_fermi_level_per_eV_per_atom": 0.45, "unenhanced_sommerfeld_coefficient_mJ_per_K2_per_mol_of_atoms": 1.07, "density_g_per_cm3": 8.66, "volume_Å3_per_atom": 15.83, "magnetic_order": "none", "dimensions_of_bonding": 3, "is_polar": false, "nearest_neighbours_Å": {"Mg–Pd": 2.74, "Nb–Pd": 2.83}, "neighbours": {"Mg": "8 Pd at 2.74 Å and 4 Mg at 2.89 Å [cuboctahedron]", "Nb": "8 Pd at 2.83 Å and 4 Nb at 2.89 Å [cuboctahedron]", "Pd": "4 Mg at 2.74 Å, 4 Nb at 2.83 Å and 4 Pd at 2.89 Å [cuboctahedron]"}, "shortest_distances_of_other_pairs_Å": {"Mg–Nb": 3.78}, "lowest_mixture_of_other_formulas": [{"formula": "MgPd", "space_group": "Pm-3m", "share_of_atoms": 0.5, "formation_energy_eV_per_atom": -0.717, "structure_is_from": "the Materials Project"}, {"formula": "NbPd2", "space_group": "Immm", "share_of_atoms": 0.25, "formation_energy_eV_per_atom": -0.436, "structure_is_from": "the Materials Project"}, {"formula": "Nb2Pd", "space_group": "Fmmm", "share_of_atoms": 0.25, "formation_energy_eV_per_atom": -0.244, "structure_is_from": "the Materials Project"}], "energy_above_that_mixture_meV_per_atom": 40}, "notes_on_the_results": {"notes": ["No lower state came from starting with parallel or opposed spins."]}, "run_times": {"relaxation_and_ground_state": ["The learned potential PET-MAD, first guess at the structure, which DFT may not use (4 atoms): 14 s on 4 vCPUs (AMD EPYC).", "r²SCAN single point, 10 runs: from 5 s (4 atoms, 486 k-points, light settings) to 31 s (8 atoms, 288 k-points, spin-polarised, light settings) on 4 vCPUs, summing to 2.2 min.", "r²SCAN relaxation (4 atoms, 588 k-points, 7 steps): 16 s on 4 vCPUs (Intel Xeon).", "r²SCAN relaxation (4 atoms, 3,380 k-points, 6 steps): 12 s on 16 vCPUs (AMD EPYC).", "r²SCAN single point with band energies (4 atoms, 726 k-points, bands at 288 k-points): 9 s on 4 vCPUs (AMD EPYC).", "Together these used 15 vCPU-minutes."]}}